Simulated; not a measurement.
{"formula": "Ag2AsSe2S", "space_group": "Cmc2_1", "property": "optical response and colour of a metal", "method": {"name": "r²SCAN+rVV10", "program": "dft", "known_error": "In our tests on 21 metals, its reflectance near 633 nm missed the measured one by 4 percentage points in the median, but by 19 to 28 in copper, TiN and AuAl₂, and in an earlier test by 38 in VN."}, "notes": ["The spectrum is that of independent particles, without local fields or spin–orbit coupling. The free electrons' damping isn't calculated, but taken as 0.1 eV. The transitions between bands are smeared by 0.1 eV, and their lifetimes, which would smooth peaks and dips, are left out.", "A reflectance is a flat surface's at normal incidence, and the colour is that of its mirror reflection in daylight. They and ε are means over polarisations. The film is free-standing and has that mean ε, and the sunlight is AM1.5G. The sphere is far smaller than the wavelength, and a value for a range is a mean over photon energy. The dip is the lowest clear local minimum from 390 to 750 nm, and its place is only rough.", "r²SCAN+rVV10 puts the filled d bands of Ag too high, so any transitions from them begin too low, in a true metal by some tenths of an eV.", "The lowest plasmon is taken as the first energy at which ε₁ rises through zero with an ε₂ under 2, or under 5 if that zero is sharp. The strongest peak of energy loss can lie far higher.", "The remaining notes are on the crystal's structure and ground state.", "r²SCAN+rVV10 puts Cu's and Ag's filled d levels too high, so such a compound's gap is typically 0.6 to 1.1 eV too narrow, and can close."], "values": {"unscreened_plasma_energy_of_free_electrons_eV": 1.98, "least_unscreened_plasma_energy_over_polarisations_eV": 0.91, "polarisation_of_plasmon_and_onset": "along c", "lowest_plasmon_eV": 1.69, "interband_onset_eV": null, "width_of_clear_window_above_plasmon_eV": 0.0, "reflectance_percent": {"450 nm": 34, "550 nm": 24, "633 nm": 20, "650 nm": 19}, "permittivity_at_633_nm": {"ε1": 6.6, "ε2": 1.7}, "dip_in_reflectance": {"wavelength_nm": 700, "reflectance_percent": 18}, "interband_ε2": {"0.5 eV": 5.2, "0.75 eV": 5.9, "1 eV": 7.2, "1.25 eV": 7.2, "1.5 eV": 4.2, "2 eV": 1.6, "3 eV": 8.2, "5 eV": 5.8}, "colour_CIELAB": {"L*": 56, "a*": 0, "b*": -14, "C*": 14}, "sunlight_absorbed_by_an_opaque_piece_percent": 71, "daylight_through_a_10_nm_film_percent": 72, "width_of_hyperbolic_range_eV": 0.38, "absorption_of_a_small_sphere_in_water_um2_per_um3": {"400 to 700 nm": 5.5, "700 to 1350 nm": 8.1}, "mean_interband_ε2_from_800_to_2500_nm": 6.3}, "structure": {"cell": {"a": 11.401, "b": 6.723, "c": 7.615}, "sites": [["Ag", "8b", 0.1406, 0.1612, 0], ["As", "4a", 0, 0.3666, 0.4345], ["Se", "8b", 0.166, 0.1835, 0.3338], ["S", "4a", 0, 0.3485, 0.795]], "relaxed_in": "r²SCAN+rVV10", "starting_structure": "a calculated one from the Alexandria database"}, "ground_state": {"method": "r²SCAN+rVV10", "program": "dft", "energy_above_hull_meV_per_atom": 94, "magnetic_order": "none"}, "notes_on_the_results": {"notes": ["The free electrons' plasma energy is 1.98 eV (1.2 along a, 0.9 along b and 3.1 along c). The plasmon is given for light polarised along c, where the crystal conducts best. That polarisation's ε₁ first rises through zero at 0.81 eV, but with an ε₂ of 5.2 that is too damped to count as a plasmon. The lowest zero that is sharp, or has little loss, is the plasmon at 1.69 eV. By axis, the lowest plasmons are: none under 8 eV (a zero at 0.33 eV is too damped) along a, none under 8 eV (a zero at 0.17 eV is too damped) along b and 1.69 eV (a zero at 0.81 eV is too damped) along c.", "Up to 8 eV, the mean ε₂ of the transitions between bands has local peaks of 8.2 at 1.1 eV and 9.2 at 3.6 eV. For light polarised along c, the ε₂ of the transitions between bands is already over 1 at 0.3 eV, the lowest energy that is looked at, so no onset is given. It is over 1 at the plasmon, so no clear window, in which it would stay under 1, opens there.", "At 633 nm, by axis, ε is 9.5 + 2.0i along a, 6.1 + 1.5i along b and 4.2 + 1.6i along c. Depending on the polarisation, it reflects 27% along a, 19% along b and 14% along c, a contrast of 13 points.", "Between 0.5 and 5 eV, a small sphere of it in water absorbs with its most prominent peak at 1.60 eV, where its cross-section for each volume is 15 μm² per μm³ and ε is −2.0 + 4.0i for the polarisation that absorbs most. By 5 eV that cross-section has risen further, to 43. The sphere's plasmon needs ε₁ near −3.5 and a small ε₂.", "From 0.3 eV, the lowest energy that is looked at, to 0.68 eV the crystal is hyperbolic: ε₁ is negative for one polarisation and positive for another, and in both larger in size than ε₂. The loss matters least at 0.59 eV, where ε is 7.4 + 4.1i along a, 11 + 11i along b and −13 + 6.9i along c. Its upper end is set by the negative ε₁, and just beyond it ε is −5.6 + 5.7i along c."]}, "run_times": {"this_property": ["r²SCAN+rVV10 single point with independent-particle optics (12 atoms, 192 k-points, 48-point k-mesh for the optics, 174 bands, k·p interpolation between the k-points): 48 s on 16 vCPUs (AMD EPYC)."]}}